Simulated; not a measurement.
{"formula": "C16H10O4", "space_group": "P2_1/c", "property": "band gap", "method": {"name": "HSE06, without phonons or spin–orbit coupling, but for the values that name the coupling", "program": "dft", "known_error": ""}, "notes": ["HSE06's band edges were sought on its k-mesh, at points where the ground state's bands lie at or near their edges, and where its own levels pointed to a narrower gap. So a place that symmetry doesn't fix is usually taken from those bands, and is only rough.", "Coordinates of k are in the reciprocal axes of the conventional cell."], "structure": {"cell": {"a": 10.993, "b": 5.321, "c": 10.802, "beta": 114.25}, "sites": [["C", "4e", 0.0401, 0.1012, 0.4958], ["C", "4e", 0.0547, 0.2171, 0.3893], ["C", "4e", 0.1482, 0.0869, 0.9458], ["C", "4e", 0.1854, 0.0951, 0.0834], ["C", "4e", 0.2733, 0.556, 0.6918], ["C", "4e", 0.3219, 0.5412, 0.8305], ["C", "4e", 0.4036, 0.6164, 0.2721], ["C", "4e", 0.4064, 0.7465, 0.3817], ["H", "4e", 0.0051, 0.1666, 0.2837], ["H", "4e", 0.1858, 0.5438, 0.3935], ["H", "4e", 0.2991, 0.1025, 0.3879], ["H", "4e", 0.448, 0.0561, 0.7585], ["H", "4e", 0.4613, 0.6988, 0.4871], ["O", "4e", 0.1203, 0.2141, 0.6155], ["O", "4e", 0.323, 0.7348, 0.1551]], "relaxed_in": "r²SCAN+rVV10", "starting_structure": "a measured one from the Crystallography Open Database"}, "values": {"band_gap_eV": 2.54, "gap_type": "indirect, but nearly direct", "valence_top_at": "Γ", "conduction_bottom_at": "near k = (0.12, 0.03, −0.47)", "least_direct_gap_eV": 2.56, "least_direct_gap_at": "Γ", "band_gap_with_spin_orbit_eV": 2.54}, "ground_state": {"method": "r²SCAN+rVV10", "program": "dft", "energy_above_hull_meV_per_atom": 326, "band_gap_eV": 1.97, "magnetic_order": "none"}, "notes_on_the_results": {"notes": ["At their nearest, the two edges' k-points lie 0.28 Å⁻¹ apart.", "Spin–orbit coupling doesn't change the gap in r²SCAN on this structure, and so is taken not to change HSE06's."]}, "run_times": {"this_property": ["HSE06 single point with band energies (60 atoms, 30 k-points, bands at 7 k-points): 78 s on 32 vCPUs (Intel Xeon).", "r²SCAN single point, 2 runs (60 atoms): 9 s (64 k-points) and 12 s (24 k-points) on 16 vCPUs.", "r²SCAN single point with band energies, 2 runs (60 atoms, 24 k-points): 8 s (bands at 21 k-points) and 12 s (bands at 61 k-points) on 16 vCPUs (AMD EPYC).", "r²SCAN+SOC single point with band energies (60 atoms, 24 k-points, with a search for the band edges over many further k-points): 17 s on 16 vCPUs (AMD EPYC).", "Together these used 57 vCPU-minutes.", "Of these, the runs added for a study of the band edges with spin–orbit coupling (methods run: r²SCAN, r²SCAN+SOC) used 15 vCPU-minutes.", "A calculation may also rest on runs that weren't added for it."]}}